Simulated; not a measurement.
{"formula": "TiFeCo2", "space_group": "P4/mmm", "property": "plasma frequency and Fermi velocity", "method": {"name": "r²SCAN", "program": "The DFT code and BoltzTraP2 26.3.1", "known_error": "In our tests on 28 metals, its plasma frequencies missed the measured ones by 13% in the median and were mostly too high, most of all in the magnets Fe and FeSn, at 1.7 and 2.6 times the measured."}, "notes": ["BoltzTraP2 interpolated the bands from 371 irreducible k-points. The sums over the Fermi surface are at 300 K, without spin–orbit coupling. The plasma frequency is Drude's, unscreened. All electrons are taken to have one mean free path λ, which isn't calculated. Correlations that make electrons heavier are left out.", "These are the figures of the magnetic order that is given, and can change much with that order.", "The remaining notes are on the crystal's structure and ground state.", "r²SCAN puts the magnetic metals Cr, Fe and Co too low in energy beside many of their compounds, so one that has been made can seem unstable, most of all where that element is among its competing phases.", "r²SCAN can give a metal moments that are too large, or that the real one lacks, and can choose the wrong order."], "caution": "The crystal's structure or ground state is in some doubt; see the notes after the results.", "structure": {"cell": {"a": 4.11, "c": 2.914}, "sites": [["Ti", "1a", 0, 0, 0], ["Fe", "1c", 0.5, 0.5, 0], ["Co", "2e", 0, 0.5, 0.5]], "relaxed_in": "r²SCAN", "starting_structure": "a calculated one from the Alexandria database"}, "values": {"plasma_frequency_eV": 4.47, "rms_fermi_velocity_1e5_m_per_s": 4.03, "resistivity_times_mean_free_path_1e-16_ohm_m2": 10.8, "lowest_plasma_frequency_eV": 3.93, "highest_plasma_frequency_eV": 4.72, "resistivity_times_mean_free_path_along_best_axis_1e-16_ohm_m2": 10.0, "resistivity_times_mean_free_path_along_worst_axis_1e-16_ohm_m2": 13.0, "spin_polarisation_of_current_percent": 48}, "ground_state": {"method": "r²SCAN", "program": "dft", "energy_above_hull_meV_per_atom": 57, "magnetic_order": "ferromagnetic"}, "notes_on_the_results": {"notes": ["The plasma frequency is 4.72 eV in the ab plane and 3.93 along c, with a root mean square of 4.47.", "The resistivity times λ is 10.0 × 10⁻¹⁶ Ω m² in the ab plane and 13.0 along c, with a harmonic mean of 10.8.", "The mean plasma frequency is 3.85 eV for the majority spin and 2.27 eV for the minority spin, which add in squares. In these sums the two spins have 0.38 and 0.20 states per eV and atom, with root-mean-square velocities of 4.27 and 3.52 × 10⁵ m/s. With one relaxation time, the current's spin polarisation is 48%, in favour of the majority spin.", "The remaining notes are on the crystal's structure and ground state.", "The crystal's relaxation moved far from the starting structure.", "Another structure of this formula, one built by analogy with a form of TiMnCo₂, in space group Fm-3m, lies 51 meV per atom below the crystal."]}, "run_times": {"this_property": ["r²SCAN single point with band energies (4 atoms, 4,096 k-points, bands at 150 k-points, spin-polarised): 23 s on 4 vCPUs (Intel Xeon).", "r²SCAN single point with band energies, 2 runs (4 atoms, 4,096 k-points, spin-polarised): 11 s (bands at 371 k-points) and 29 s (bands at 320 k-points) on 16 vCPUs (Intel Xeon).", "BoltzTraP2, band interpolation and Boltzmann transport, 2 runs (4 atoms): 6 s (12 bands, 150 irreducible k-points) and 8 s (13 bands, 371 irreducible k-points) on 4 vCPUs (AMD EPYC).", "Together these used 13 vCPU-minutes."]}}